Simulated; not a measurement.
{"formula": "MgZn2Rh3O8", "space_group": "R-3m", "property": "relaxed structure and formation energy", "method": {"name": "r²SCAN", "program": "dft", "known_error": "On oxides and halides in our tests, it missed measured formation enthalpies by 0.07 eV per atom and volumes by 1% on average. Its competing phases and elements may have used any of our builds. Put on one zero, their energies agreed within 0.13 meV per atom in nine of ten, but about one magnetic run in fifty ended in another state."}, "notes": ["A learned potential took the relaxation's first steps, and DFT finished it. No distortion of lower symmetry was looked for, except any that an order of spins or orbitals brings, so the crystal may be unstable against one.", "The hull is built from a list of measured and predicted phases of these elements, in the same method. Most of those were relaxed by a learned potential and then loosely by DFT, which in a few left the potential's cell as it was.", "In our tests the cohesive energies of 22 transition metals missed by 0.4 eV per atom on average, and a compound carries its elements' errors in proportion.", "The states at the Fermi level are averaged over about 0.1 eV.", "A label such as O1 counts that element's sites, in the structure's order.", "The formation energy is relative to hcp Mg, hcp Zn, fcc Rh and O₂ molecules.", "Our list of phases has no other structure of this formula, so none was compared.", "Without a U, r²SCAN can turn an insulating oxide or halide with moments into a metal.", "r²SCAN can give a metal moments that are too large, or that the real one lacks, and can choose the wrong order."], "caution": "Some of these results are doubtful; see the notes after them.", "structure": {"cell": {"a": 6.06, "c": 14.317}, "sites": [["Mg", "3a", 0, 0, 0], ["Zn", "6c", 0, 0, 0.3827], ["Rh", "9d", 0.5, 0, 0.5], ["O", "6c", 0, 0, 0.2412], ["O", "18h", 0.1544, 0.8456, 0.0889]], "relaxed_in": "r²SCAN", "before_relaxation": {"source": "a guess, made by putting other elements into another crystal's structure, and relaxing or resizing it with learned potentials", "space_group": "R-3m", "cell": {"a": 6.036, "c": 14.412}, "sites": [["Mg", "3a", 0, 0, 0], ["Zn", "6c", 0, 0, 0.3832], ["Rh", "9d", 0.5, 0, 0.5], ["O", "6c", 0, 0, 0.242], ["O", "18h", 0.1544, 0.8456, 0.0876]]}}, "values": {"formation_energy_eV_per_atom": -1.458, "energy_above_hull_meV_per_atom": 0, "cohesive_energy_eV_per_atom": 4.58, "band_gap_eV": 0.0, "states_at_fermi_level_per_eV_per_atom": 0.13, "unenhanced_sommerfeld_coefficient_mJ_per_K2_per_mol_of_atoms": 0.31, "density_g_per_cm3": 6.47, "volume_Å3_per_atom": 10.84, "magnetic_order": "antiferromagnetic", "kind_of_order_is_decided_in_this_method": false, "net_moment_μB_per_formula_unit": 0.0, "dimensions_of_bonding": 3, "is_polar": false, "nearest_neighbours_Å": {"Zn–O": 1.96, "Rh–O": 2.02, "Mg–O": 2.06}, "neighbours": {"Mg": "6 O at 2.06 Å [MgO₆ octahedron, angles 86 to 94°]", "Zn": "4 O (3 at 1.96 and 1 at 2.03 Å) [ZnO₄ tetrahedron]", "Rh": "6 O (4 at 2.02 and 2 at 2.05 Å) [RhO₆ octahedron, angles 84 to 96°]", "O1": "1 Zn at 2.03 Å and 3 Rh at 2.05 Å", "O2": "1 Zn at 1.96 Å, 2 Rh at 2.02 Å and 1 Mg at 2.06 Å"}, "shortest_distances_of_other_pairs_Å": {"Mg–Rh": 2.96, "Rh–Rh": 3.03, "Zn–Zn": 3.36, "Zn–Rh": 3.46, "Mg–Zn": 3.57}, "lowest_mixture_of_other_formulas": [{"formula": "ZnRh2O4", "space_group": "Fd-3m", "share_of_atoms": 0.5, "formation_energy_eV_per_atom": -1.145, "structure_is_from": "the Materials Project"}, {"formula": "RhO2", "space_group": "P4_2/mnm", "share_of_atoms": 0.214, "formation_energy_eV_per_atom": -0.956, "structure_is_from": "the Materials Project"}, {"formula": "MgO", "space_group": "Fm-3m", "share_of_atoms": 0.143, "formation_energy_eV_per_atom": -2.973, "structure_is_from": "the Materials Project"}, {"formula": "ZnO", "space_group": "P6_3mc", "share_of_atoms": 0.143, "formation_energy_eV_per_atom": -1.636, "structure_is_from": "the Materials Project"}], "energy_above_that_mixture_meV_per_atom": -23}, "notes_on_the_results": {"notes": ["Through its 6 O, Mg shares edges with 6 Rh, and corners with 6 Zn. Through its 4 O, Zn shares corners with 3 Mg and 9 Rh. Through its 6 O, Rh shares edges with 2 Mg and 4 Rh, and corners with 6 Zn.", "The relaxed crystal is itself among the listed phases, one built by analogy with a form of MgZn₂V₃O₈.", "The magnetic order is undecided, since the lowest states are too close to rank with confidence.", "Its Fermi level lies about 0.2 eV below a gap of about 1.3 eV, with 2 holes between them for every 28 atoms."]}, "run_times": {"relaxation_and_ground_state": ["The learned potential PET-MAD, first guess at the structure, which DFT may not use (14 atoms): 13 s on 4 vCPUs (AMD EPYC).", "r²SCAN single point, 3 runs (14 atoms): from 9 s (6×6×6 k-mesh, spin-polarised, light settings) to 10 s (6×6×6 k-mesh, light settings) on 4 vCPUs (AMD EPYC), summing to 29 s.", "r²SCAN single point, 7 runs (spin-polarised): from 8 s (28 atoms, 108 k-points, light settings) to 28 s (28 atoms, 338 k-points) on 16 vCPUs (AMD EPYC), summing to 1.9 min.", "r²SCAN relaxation (14 atoms, 7×7×7 k-mesh, spin-polarised, 5 steps): 13 s on 16 vCPUs (AMD EPYC).", "r²SCAN single point with band energies (28 atoms, 338 k-points, bands at 98 k-points, spin-polarised): 38 s on 16 vCPUs (AMD EPYC).", "Together these used 48 vCPU-minutes."]}}